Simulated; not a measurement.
{"material": "amorphous AlLaO₃ on Ga₂AsSb", "family": "amorphous insulators on silicon, germanium and other cubic channels", "design": {"channel": "Ga2AsSb", "host": "La", "guest": "Al", "share": 0.5, "nitrogen": 0}, "what": "band alignment of amorphous AlLaO₃ and Ga₂AsSb(001), as the mean of 10 stacks", "method": "A stack is periodic, with two abrupt interfaces on Ga₂AsSb(001), and has no native oxide, interlayer, hydrogen or fixed charge. Both of the channel's faces end in Ga. The insulator has just enough extra anions to take the electrons of the faces' cut bonds. The channel is an unstrained, ordered cell of eight atoms, and not a random alloy. The insulator was melted and quenched between the faces by the learned potential PET-MAD, with every mass set to 25 u, under restraints that keep the channel whole, its back bonds free of anions, the anions apart and the film unpolarised. Then r²SCAN relaxed it for up to about eight steps at one k-point, with the channel's inner planes held, and lined up the two sides by the potentials at their atoms. The insulator's edges are medians over 6 cells of the glass alone, which PET-MAD quenched and r²SCAN relaxed. They are from PBE0 with 1/ε∞ of exact exchange, in one snapshot of PET-MAD's zero-point and 300 K vibrations. The channel's edges are HSE06's at r²SCAN's lattice, with the valence edge raised as spin–orbit coupling raises r²SCAN's. The code is our DFT code, but for the channel's lattice and spin–orbit shift and the glass's ε∞, which are VASP's. The optical permittivity is from r²SCAN in VASP.", "check_against_measurements": {"summary": "This method failed its check, against internal photoemission from one group on 12 channels and photoemission from seven groups on silicon. Between channels, a change in the insulator's conduction edge over the channel's valence edge was 0.68 eV off (root mean square), where 0.5 was allowed and predicting no change gives 0.70. A change of insulator was 0.69 eV off for electrons, against 0.64, and 0.87 for holes, against 0.92. Without silica, both were about twice as far off as predicting no change. Against internal photoemission, the conduction edges of insulators other than silica lay 0.5 eV too low on silicon, on average, and 0.5 eV too high on germanium. Barriers for holes were 0.7 eV too high on average, and Al₂O₃'s and HfO₂'s on silicon 0.9 to 2.3 eV too high. Nine of the alloy channels weren't compared, SiGe among them. The channel's gap, which the barrier for electrons subtracts, is unchecked, as are the density, the permittivity and the bonds.", "properties": {}}, "caveats": ["The potential feels no long-range field, and it sets where the ions near the interface end up, and so the interface's dipole. Melting eight pairs again in r²SCAN moved their mean barriers by up to 0.7 eV, and the standard errors leave that out.", "A stack has a gap if r²SCAN gives it over 0.3 eV at its one k-point. The others are averaged in, and the mean is unsound if they are the majority.", "By our own rule, a cell is partly crystallised if its cations' strongest Bragg peak is over half a perfect crystal's. Glassy ones have 0.15 to 0.4 of it, and some lie between.", "The hybrid's gaps of these glasses can miss those of real films by about 2 eV either way. Silica's is 9.9 eV against a measured 8.9 (Afanas'ev and Stesmans, 2000)."], "percent_of_stacks_with_a_gap": 90.0, "channel_gap_ev": 0.405, "values": {"electron_barrier_ev": 2.768, "hole_barrier_ev": 2.972, "insulator_gap_ev": 6.144, "density_g_cm3": 4.78, "optical_permittivity": 3.421}, "standard_errors_of_sampling": {"electron_barrier_ev": 0.086, "hole_barrier_ev": 0.092, "insulator_gap_ev": 0.062, "density_g_cm3": 0.065, "optical_permittivity": 0.039}, "standard_deviation_between_stacks_ev": 0.14, "with_the_glass_edges_from": {"r2scan": {"electron_barrier_ev": 2.098, "hole_barrier_ev": 1.726}, "hse06": {"electron_barrier_ev": 2.422, "hole_barrier_ev": 2.446}, "dielectric_dependent_pbe0_at_rest": {"electron_barrier_ev": 2.897, "hole_barrier_ev": 3.075}}, "partly_crystallised_but_counted_with_the_rest": {"stacks": "0 of 10", "cells_of_the_glass": "0 of 6"}, "definitions": "The barrier for holes is the channel's valence edge less the insulator's, and that for electrons is the insulator's conduction edge less the channel's. By our own rule, the glass's valence edge passes over one filled level for every 20 anions, which in oxides usually puts it 0.2 to 0.7 eV under the highest, and with nitrogen can put it further. Its conduction edge passes over up to as many empty levels that are spread over fewer than ten atoms.", "run_times": ["r²SCAN and HSE06 on the channel's crystal in our DFT code (8 atoms): 91 s on 16 vCPUs (AMD EPYC).", "melt, quench and vibrations of the glass with PET-MAD, 6 runs (105 atoms): 854 to 948 s each on 4 vCPUs (Intel Xeon).", "r²SCAN relaxation of the glass in our DFT code, 6 runs (105 atoms): 147 to 746 s each on 16 vCPUs (AMD EPYC, Intel Xeon).", "levels of the glass in our DFT code, once with HSE06 and twice with dielectric-dependent PBE0, 6 runs (105 atoms): 318 to 396 s each on 16 vCPUs (AMD EPYC, Intel Xeon).", "melt and quench of the insulator on the channel with PET-MAD, 10 runs (245 atoms): 863 to 1,622 s each on 16 vCPUs (AMD EPYC, Intel Xeon).", "r²SCAN relaxation of the stack in our DFT code, 10 runs (245 atoms): 279 to 621 s each on 16 vCPUs (AMD EPYC, Intel Xeon)."]}